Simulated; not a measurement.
{"formula": "MgTa2B6", "space_group": "P6/mmm", "property": "relaxed structure and formation energy", "method": {"name": "r²SCAN", "program": "dft", "known_error": "On alloys and other crystals with few anions or none in our tests, it missed measured formation enthalpies by 0.05 eV per atom and volumes by 1.5% on average. Its competing phases and elements may have used any of our builds. Put on one zero, their energies agreed within 0.13 meV per atom in nine of ten, but about one magnetic run in fifty ended in another state."}, "notes": ["A learned potential took the relaxation's first steps, and DFT finished it. No distortion of lower symmetry was looked for, except any that an order of spins or orbitals brings, so the crystal may be unstable against one.", "The values with spin–orbit coupling rest on a further run, with no atom moved. All the others leave it out.", "The hull is built from a list of measured and predicted phases of these elements, in the same method. Most of those were relaxed by a learned potential and then loosely by DFT, which in a few left the potential's cell as it was.", "In our tests the cohesive energies of 22 transition metals missed by 0.4 eV per atom on average, and a compound carries its elements' errors in proportion.", "The states at the Fermi level are averaged over about 0.1 eV.", "The formation energy is relative to hcp Mg, bcc Ta and α-rhombohedral B."], "values": {"formation_energy_eV_per_atom": -0.608, "energy_above_hull_meV_per_atom": 55, "cohesive_energy_eV_per_atom": 6.69, "band_gap_eV": 0.0, "states_at_fermi_level_per_eV_per_atom": 0.15, "unenhanced_sommerfeld_coefficient_mJ_per_K2_per_mol_of_atoms": 0.35, "density_g_per_cm3": 9.17, "volume_Å3_per_atom": 9.07, "magnetic_order": "none", "formation_energy_with_spin_orbit_eV_per_atom": -0.604, "band_gap_with_spin_orbit_eV": 0.0, "states_at_fermi_level_with_spin_orbit_per_eV_per_atom": 0.15, "dimensions_of_bonding": 3, "is_polar": false, "nearest_neighbours_Å": {"B–B": 1.76, "Mg–B": 2.43, "Ta–B": 2.44}, "neighbours": {"Mg": "12 B at 2.43 Å", "Ta": "12 B at 2.44 Å, 3 Mg at 3.07 Å and 5 Ta (3 at 3.07 and 2 at 3.34 Å)", "B": "3 B (2 at 1.76 and 1 at 1.78 Å), 2 Mg at 2.43 Å and 4 Ta at 2.44 Å"}, "shortest_distances_of_other_pairs_Å": {"Mg–Mg": 3.34}, "lowest_mixture_of_other_formulas": [{"formula": "MgTaB4", "space_group": "Immm", "share_of_atoms": 0.5, "formation_energy_eV_per_atom": -0.507, "structure_is_from": "OQMD"}, {"formula": "Ta5B12", "space_group": "R-3m", "share_of_atoms": 0.472, "formation_energy_eV_per_atom": -0.711, "structure_is_from": "our own calculations"}, {"formula": "Mg", "share_of_atoms": 0.028}], "energy_above_that_mixture_meV_per_atom": -19}, "structure": {"cell": {"a": 5.313, "c": 3.341}, "sites": [["Mg", "1a", 0, 0, 0], ["Ta", "2c", "1/3", "2/3", 0], ["B", "6k", 0.3321, 0, 0.5]], "relaxed_in": "r²SCAN", "before_relaxation": {"source": "a calculated one from the Alexandria database", "space_group": "P6/mmm", "cell": {"a": 5.334, "c": 3.358}, "sites": [["Mg", "1a", 0, 0, 0], ["Ta", "2c", "1/3", "2/3", 0], ["B", "6k", 0.3322, 0, 0.5]]}}, "notes_on_the_results": {"notes": ["The crystal lies 55 meV per atom above another structure of this formula, one from our own calculations in space group R-3m. That structure has a formation energy of −0.664 eV per atom and 9.1 Å³ per atom, and is listed with 9 atoms in its primitive cell. On its own mesh of k-points, that structure's gap is zero in r²SCAN.", "The relaxed crystal is itself among the listed phases, one from Alexandria.", "No moments survive from a start with parallel spins.", "Its electrons could fill whole bands, but these overlap the next by at least 1.40 eV."]}, "run_times": {"relaxation_and_ground_state": ["The learned potential PET-MAD, first guess at the structure, which DFT may not use (9 atoms): 13 s on 4 vCPUs (AMD EPYC).", "r²SCAN single point, 4 runs (9 atoms): from 6 s (175 k-points, spin-polarised) to 11 s (1,500 k-points) on 4 vCPUs (AMD EPYC), summing to 30 s.", "r²SCAN relaxation (9 atoms, 539 k-points, 6 steps): 11 s on 4 vCPUs (AMD EPYC).", "r²SCAN single point with band energies (9 atoms, 768 k-points, bands at 232 k-points): 11 s on 4 vCPUs (AMD EPYC).", "r²SCAN single point with density of states (9 atoms, 324 k-points, 2,592-point k-mesh for the density of states): 9 s on 4 vCPUs (AMD EPYC).", "r²SCAN+SOC single point with density of states (9 atoms, 324 k-points, 2,592-point k-mesh for the density of states): 12 s on 16 vCPUs (AMD EPYC).", "Together these used 8.1 vCPU-minutes."]}}